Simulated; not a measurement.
{"formula": "CsCdP3O9", "space_group": "Pnma", "property": "point defect", "of": {"defect": "Cs vacancy"}, "method": {"name": "HSE06 supercell at one k-point, with the atoms held where r²SCAN left them after a search in PBEsol, and corrected for its size", "program": "VASP 6.6.1, with our DFT code for the band gap and the permittivities, and pydefect 0.10.1 for the correction", "known_error": "This sort of defect wasn't checked systematically, but donors' levels deeper than 0.1 eV were 0.3 eV from measured ones on average, and anion vacancies' 0.5 eV; it binds localised holes less deeply than our study in r²SCAN, by up to 2 eV in the widest gaps."}, "notes": ["Charges from +1 to −1 were calculated, in a supercell of 112 atoms whose images lie 12.2 Å apart. There, at one mean-value k-point, away from Γ, VASP relaxed six defect structures with PBEsol, and then, with r²SCAN, the best at each charge that the defect held. A relaxation stops, often at its first step in the second functional, once it is predicted to gain under 4 meV more in the first or 8 meV in the second, and that gain is counted. One that runs out of steps may have up to 50 meV left. The size correction (after Kumagai and Oba) uses a static permittivity of 5.2 to 6.8 by axis.", "The remaining notes are on the crystal's structure and ground state.", "The gap in r²SCAN is typically 20 to 30% too narrow, by our tests."], "caution": "Some of these results are doubtful; see the notes after them.", "structure": {"cell": {"a": 9.622, "b": 7.533, "c": 12.69}, "sites": [["Cs", "4c", 0.1141, 0.25, 0.0838], ["Cd", "4c", 0.4857, 0.25, 0.7212], ["P", "4c", 0.2042, 0.25, 0.5412], ["P", "8d", 0.2479, 0.0517, 0.3506], ["O", "4c", 0.0966, 0.25, 0.6237], ["O", "4c", 0.293, 0.25, 0.3159], ["O", "4c", 0.3553, 0.25, 0.5681], ["O", "8d", 0.121, 0.049, 0.8679], ["O", "8d", 0.1431, 0.5143, 0.2744], ["O", "8d", 0.1735, 0.0852, 0.4624]], "relaxed_in": "r²SCAN", "starting_structure": "a measured one from the Crystallography Open Database"}, "values": {"host_band_gap_eV": 6.42, "stable_charges": [0, -1], "further_charges_may_be_stable": true, "transition_levels": [{"charges": "0/-1", "above_valence_band_eV": null, "below_conduction_band_eV": null}]}, "ground_state": {"method": "r²SCAN", "program": "our DFT code", "energy_above_hull_meV_per_atom": 0, "magnetic_order": "none"}, "notes_on_the_results": {"notes": ["VASP then ran HSE06 on two of the defect's structures and on the perfect cell, with the atoms held. Those are the states that were stable in r²SCAN or might become so, and the hybrid hasn't tested any other charge. The valence-band top is the perfect cell's highest level, moved by r²SCAN's step from its k-point to the true top, and the gap of 6.4 eV is HSE06's by our DFT code.", "As the Fermi level rises through the gap, the defect's charge goes from 0 to −1. (0/−1) isn't settled: at a charge of 0, the study in r²SCAN, with self-interaction taken out, traps its hole, and the hybrid binds it less than that study does, and by under 0.6 eV if at all, on a structure from that study. It isn't known whether the defect can turn positive.", "Counting from the valence-band top, the study from r²SCAN's energies, in the same gap, has (0/−1) at 1.73 eV. That study's energy at a charge of 0 isn't plain r²SCAN's, whose self-interaction tends to spread a carrier. The trapped hole's energy is taken from its orbital, as calculated in the same structure without that carrier.", "At a charge of −1, its 13 nearest O (at first 3.13 to 3.78 Å away) move about 0.05 Å outwards.", "With self-interaction taken out, the study in r²SCAN traps a hole 1.73 eV from the valence-band top, at a charge of 0. Methods can differ by half an eV or more on such a carrier, even on one structure.", "These further numbers aren't settled. A state at a charge of 0 isn't counted, since a carrier is bound less than in r²SCAN with its self-interaction taken out. If it is counted, then by HSE06's own states, at 0 and −1, (0/−1) lies 0.54 eV above the valence-band top.", "No starting structure put a second hole into the first one's distortion, so a state with two may lie lower than any here, which would deepen its level or add one.", "HSE06 often makes so wide a gap too narrow, by a few tenths of an eV or, in the widest, by over 2 eV, so levels may lie further from one edge or both than is given, and one just inside the true gap may be missed."]}, "run_times": {"this_property": ["Our DFT code, r²SCAN single point (56 atoms, 12 k-points): 29 s on 4 vCPUs (AMD EPYC).", "Our DFT code, HSE06 single point with band energies (56 atoms, 8 k-points, bands at 1 k-point): 3.2 min on 32 vCPUs (AMD EPYC).", "Our DFT code, r²SCAN single point with band energies (56 atoms, 24 k-points, bands at 4 k-points): 18 s on 16 vCPUs (AMD EPYC).", "Our DFT code, r²SCAN DFPT Γ-point phonons, permittivity and Born charges with their ground state (56 atoms, 12 k-points, further k-points of its own for the field's response): 4.2 min on 16 vCPUs (AMD EPYC).", "pydefect, finite-size charge corrections, 16 runs: 2 to 4 s each on 4 vCPUs, summing to 43 s.", "Its runs, timed or not, include those on the perfect crystal, and the semilocal search for the defect's structures."]}}